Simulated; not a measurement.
{"formula": "Ca3Ga2P4", "space_group": "C2/c", "property": "point defect", "of": {"defect": "interstitial H"}, "method": {"name": "HSE06 supercell at one k-point, with the atoms held where r²SCAN left them after a search in PBEsol, and corrected for its size", "program": "VASP 6.6.1, with our DFT code for the band gap and the permittivities, and pydefect 0.10.1 for the correction", "known_error": "Hydrogen's levels were 0.09 eV from measured ones on average in eight semiconductors."}, "notes": ["Charges from +1 to −1 were calculated, in a supercell of 54 atoms whose images lie 9.9 Å apart. There, at one mean-value k-point, away from Γ, VASP relaxed twelve defect structures with PBEsol, and then, with r²SCAN, the best at each charge that the defect held. A relaxation stops, often at its first step in the second functional, once it is predicted to gain under 4 meV more in the first or 8 meV in the second, and that gain is counted. One that runs out of steps may have up to 50 meV left. The size correction (after Kumagai and Oba) uses a static permittivity of 15 to 24 by axis.", "Only its likeliest places were calculated, so a lower one may have been missed. Only the nearest neighbours are listed, so longer bonds may be left out.", "The remaining notes are on the crystal's structure and ground state.", "The gap in r²SCAN is typically 20 to 30% too narrow, by our tests."], "structure": {"cell": {"a": 12.619, "b": 9.851, "c": 6.454, "beta": 91.02}, "sites": [["Ca", "4e", 0, 0.1004, 0.25], ["Ca", "8f", 0.1215, 0.3728, 0.9759], ["Ga", "8f", 0.2026, 0.1213, 0.5918], ["P", "8f", 0.1141, 0.3279, 0.4785], ["P", "8f", 0.1539, 0.088, 0.9382]], "relaxed_in": "r²SCAN", "starting_structure": "a calculated one from the Materials Project"}, "values": {"host_band_gap_eV": 1.69, "stable_charges": [1, -1], "transition_levels": [{"charges": "+1/-1", "above_valence_band_eV": 0.56, "below_conduction_band_eV": 1.13}]}, "ground_state": {"method": "r²SCAN", "program": "our DFT code", "energy_above_hull_meV_per_atom": 0, "magnetic_order": "none"}, "notes_on_the_results": {"notes": ["VASP then ran HSE06 on four of the defect's structures and on the perfect cell, with the atoms held. Those are the states that were stable in r²SCAN or might become so, and the hybrid hasn't tested any other charge. The valence-band top is the perfect cell's highest level, moved by r²SCAN's step from its k-point to the true top, and the gap of 1.7 eV is HSE06's by our DFT code.", "As the Fermi level rises through the gap, the defect's charge goes from +1 to −1. (+1/−1) lies 0.56 eV above the valence-band top and 1.13 eV below the conduction-band bottom. It takes more than one electron at once (negative U), and there the charge 0 lies 0.54 eV higher by a hydrogen-like estimate.", "Counting from the valence-band top, the study from r²SCAN's energies, in the same gap, has (+1/−1) at 0.48 eV.", "At a charge of +1, it has 1 P at 1.45 Å. At a charge of −1, it has 4 Ca at 2.21 to 2.35 Å.", "In r²SCAN the lowest state at a charge of −1 came from the proton's own structure, and lies 0.79 eV below the best from the other starting structures."]}, "run_times": {"this_property": ["Our DFT code, r²SCAN single point (18 atoms, 24 k-points): 9 s on 4 vCPUs (AMD EPYC).", "Our DFT code, HSE06 single point with band energies (18 atoms, 50 k-points, bands at 3 k-points): 3.1 min on 32 vCPUs (AMD EPYC).", "Our DFT code, r²SCAN single point with band energies (18 atoms, 50 k-points, bands at 4 k-points): 15 s on 4 vCPUs (AMD EPYC).", "Our DFT code, r²SCAN DFPT Γ-point phonons, permittivity and Born charges with their ground state (18 atoms, 72 k-points, further k-points of its own for the field's response): 3.2 min on 16 vCPUs (AMD EPYC).", "pydefect, finite-size charge corrections, 16 runs: 2 to 3 s each on 4 vCPUs, summing to 37 s.", "Its runs, timed or not, include those on the perfect crystal, and the semilocal search for the defect's structures."]}}